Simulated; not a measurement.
{"formula": "Y3PtTe", "space_group": "P2_1/m", "property": "Bader charges", "method": {"name": "r²SCAN+rVV10, with Bader's analysis of the density", "program": "our DFT code", "known_error": "In our tests on over 100 crystals, our DFT code's and VASP's mean charges of an element differed by 0.01 e in the median, and by about 0.3 e at most, in perchlorates, where our DFT code's match a calculation with all the electrons."}, "notes": ["Sites are numbered by element in the order of the structure's list, and are given only where an element's atoms differ by 0.05 e or more.", "A Bader charge is not an oxidation state: in a salt it's usually smaller, and in an alloy it also counts how the atoms share the space.", "Our own script averages the atoms' charges, and gives any maximum of the density on a bond between two like atoms of a non-metal or metalloid to those atoms.", "Electrons between the atoms, as in an electride, count as an atom's unless the density has a maximum there.", "The values leave out spin–orbit coupling."], "structure": {"cell": {"a": 7.048, "b": 4.049, "c": 9.615, "beta": 94.43}, "sites": [["Y", "2e", 0.0178, 0.25, 0.1597], ["Y", "2e", 0.5231, 0.25, 0.1645], ["Y", "2e", 0.696, 0.25, 0.5817], ["Pt", "2e", 0.7389, 0.25, 0.9142], ["Te", "2e", 0.2052, 0.25, 0.6484]], "relaxed_in": "r²SCAN+rVV10", "starting_structure": "a calculated one from the Alexandria database"}, "values": {"mean_charges_e": {"Y": 1.37, "Pt": -2.54, "Te": -1.57}, "charges_of_unlike_sites_e": {"Y1": 1.54, "Y2": 1.36, "Y3": 1.21}, "mean_basin_volumes_Å3": {"Y": 19.6, "Pt": 36.7, "Te": 41.2}}, "ground_state": {"method": "r²SCAN+rVV10", "program": "our DFT code", "energy_above_hull_meV_per_atom": 83, "magnetic_order": "none"}, "run_times": {"this_property": ["Our DFT code, r²SCAN+rVV10 single point with Bader charges (10 atoms, 336 k-points): 16 s on 16 vCPUs (AMD EPYC)."]}}